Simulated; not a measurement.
{"formula": "NiSnOS", "space_group": "P-1", "property": "band gap", "method": {"name": "HSE06, without phonons or spin–orbit coupling, but for the values that name the coupling", "program": "dft", "known_error": "In our tests on 44 magnetic insulators of 3d metals, HSE06 missed the measured gap, mostly an edge of absorption, by 0.7 eV on average, and was usually too wide."}, "notes": ["Whether the gap is direct is judged in the zone of the magnetic cell, which is twice as large as the crystal's primitive cell and folds its bands.", "That is with the moments along c, and is only an estimate, since a magnet's band edges may be other states in the two methods.", "The remaining notes are on the crystal's structure and ground state.", "r²SCAN can choose the wrong magnetic order, or give one to a crystal that really has none."], "values": {"band_gap_eV": 1.59, "gap_type": "indirect", "least_direct_gap_eV": 1.99, "band_gap_with_spin_orbit_eV": 1.59}, "structure": {"cell": {"a": 4.623, "b": 4.908, "c": 6.314, "alpha": 69.44, "beta": 89.71, "gamma": 89.98}, "sites": [["Ni", "2i", 0.2494, 0.2666, 0.4625], ["Sn", "2i", 0.2879, 0.7869, 0.906], ["O", "2i", 0.2678, 0.3668, 0.1297], ["S", "2i", 0.2471, 0.7318, 0.504]], "relaxed_in": "r²SCAN", "starting_structure": "a calculated one from the Open Quantum Materials Database"}, "ground_state": {"method": "r²SCAN", "program": "dft", "energy_above_hull_meV_per_atom": 247, "band_gap_eV": 0.63, "band_gap_with_spin_orbit_eV": 0.63, "magnetic_order": "antiferromagnetic"}, "notes_on_the_results": {"notes": ["Spin–orbit coupling doesn't change the gap in r²SCAN on this structure, and so is taken not to change HSE06's.", "The remaining notes are on the crystal's structure and ground state.", "The crystal's relaxation began in space group P4/nmm with 8 atoms in the primitive cell, and didn't keep that symmetry."]}, "run_times": {"this_property": ["HSE06 single point with band energies (16 atoms, 36 k-points, bands at 11 k-points, spin-polarised): 2.0 min on 16 vCPUs (Intel Xeon).", "PBEsol+U single point (16 atoms, 12 k-points, spin-polarised): 14 s on 4 vCPUs (Intel Xeon).", "PBEsol+U single point (16 atoms, 12 k-points, spin-polarised): 7 s on 16 vCPUs (Intel Xeon).", "HSE06 single point with band energies, 2 runs (16 atoms, 36 k-points, bands at 11 k-points, spin-polarised): 10 to 17 min each on 16 vCPUs (Intel Xeon).", "PBEsol+U search for the lowest filling of the orbitals (16 atoms, 12 k-points, spin-polarised, light settings): 22 s on 4 vCPUs (Intel Xeon).", "Together these used 7.7 vCPU-hours."]}}